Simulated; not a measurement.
{"material": "amorphous Sc₀.₈Hf₀.₂O₀.₉₇N₀.₄₂ on 4H-SiC", "family": "amorphous insulators on GaN and silicon carbide", "design": {"channel": "4H-SiC", "host": "Sc", "guest": "Hf", "share": 0.2, "nitrogen": 0.3}, "what": "one cell of amorphous Sc₀.₈Hf₀.₂O₀.₉₇N₀.₄₂", "formula": "Hf9Sc36N18O45", "method": "Quenched from the melt with the learned potential PET-MAD, which also gave the vibrations, and relaxed with its cell in r²SCAN (our DFT code). The gap with vibrations is from one snapshot, so its difference from the gap at rest is noisy. A gap is at Γ. It passes over one filled level for every 20 anions, and up to as many empty ones that are spread over fewer than ten atoms. The optical permittivity is from r²SCAN in VASP.", "check_against_measurements": {"summary": "Barriers for holes were compared with 18 photoemission values from three groups, mostly of simple oxides on GaN. A change of insulator within one group's values was 0.63 eV off, against 1.03 eV for predicting no change, but among the metal oxides alone it was hardly better than predicting no change. Barriers for electrons failed the same check (1.6 eV off, no better than no change), and oxynitrides, the interface's own dipole and the other properties are unchecked.", "properties": {"barrier for holes": {"bar": "missed, with an error in a change of 0.63 eV, where 0.5 was allowed and predicting no change gives 1.03", "least_change_taken_as_resolved": "0.65 eV"}}, "failed": {"barrier for electrons": "an error in a change of 1.63 eV, against a bar of 0.50 and 1.60 for predicting no change"}}, "known_limit": "Against 12 measured cases on GaN and SiC, ten of this method's conduction edges were within about 0.8 eV, as often high as low. MgO's was about 3 eV too low, and that of an oxide of Al and Ti 1.5 eV too high. So a change in the barrier for electrons between insulators was no better than predicting none.", "caveats": ["By our own rule, a cell is partly crystallised if its cations' strongest Bragg peak is over half a perfect crystal's. Glassy ones have 0.15 to 0.4 of it, and some lie between.", "The hybrid's gaps of these glasses can miss those of real films by about 2 eV either way. Silica's is 9.9 eV against a measured 8.9 (Afanas'ev and Stesmans, 2000), and MgO's barriers on GaN are 2.3 eV for holes and 0.1 for electrons, against a measured 1.2 and 2.8 (Supardan and colleagues, 2019)."], "quench_ps": 14.1, "partly_crystallised": false, "gap_ev": {"r2scan": 2.96, "hse06": 3.905, "dielectric_dependent_pbe0": 4.256, "dielectric_dependent_pbe0_with_vibrations": 4.083}, "cations": {"Hf": {"anions_around": 5.889, "median_bond_angstrom": 2.131}, "Sc": {"anions_around": 5.611, "median_bond_angstrom": 2.124}}, "largest_force_left_ev_angstrom": 0.028, "structure_from_learned_potential": {"lattice_angstrom": [[11.122, 0.0, 0.0], [0.0, 11.122, 0.0], [0.0, 0.0, 11.122]], "sites_fractional": [["Sc", 0.6188, 0.2507, 0.882], ["Hf", 0.8157, 0.8431, 0.3501], ["Sc", 0.9262, 0.6036, 0.0154], ["N", 0.0696, 0.5512, 0.1182], ["Sc", 0.0307, 0.5523, 0.6717], ["O", 0.6744, 0.9061, 0.4999], ["Hf", 0.5139, 0.3198, 0.1891], ["Sc", 0.3235, 0.1374, 0.2706], ["N", 0.2708, 0.0729, 0.9434], ["O", 0.1465, 0.6714, 0.576], ["O", 0.4049, 0.3292, 0.3416], ["Sc", 0.029, 0.8244, 0.8464], ["O", 0.647, 0.1155, 0.7412], ["O", 0.2227, 0.3155, 0.8567], ["O", 0.1237, 0.832, 0.0981], ["O", 0.9739, 0.9463, 0.2593], ["Sc", 0.1619, 0.4902, 0.9076], ["O", 0.3918, 0.716, 0.092], ["Hf", 0.9474, 0.8879, 0.0839], ["Sc", 0.7758, 0.0525, 0.5895], ["Hf", 0.0304, 0.608, 0.2879], ["Sc", 0.361, 0.2307, 0.9519], ["O", 0.7227, 0.3762, 0.8083], ["N", 0.9555, 0.2121, 0.8268], ["Sc", 0.5286, 0.9887, 0.8146], ["N", 0.3755, 0.8469, 0.8453], ["N", 0.6388, 0.1544, 0.49], ["Sc", 0.1717, 0.3897, 0.1528], ["Sc", 0.5607, 0.7577, 0.4892], ["O", 0.9095, 0.2231, 0.302], ["N", 0.8945, 0.2052, 0.5298], ["O", 0.15, 0.1025, 0.6758], ["N", 0.29, 0.4956, 0.0412], ["O", 0.8527, 0.9575, 0.7297], ["O", 0.5216, 0.1036, 0.9594], ["Sc", 0.6863, 0.4907, 0.6819], ["O", 0.5466, 0.8956, 0.0919], ["Sc", 0.0267, 0.2287, 0.663], ["O", 0.7807, 0.9608, 0.038], ["Sc", 0.6414, 0.0552, 0.103], ["Sc", 0.3654, 0.9213, 0.0316], ["O", 0.3173, 0.2593, 0.1323], ["N", 0.8721, 0.7648, 0.9358], ["O", 0.3475, 0.4882, 0.524], ["N", 0.7619, 0.2031, 0.008], ["Sc", 0.4974, 0.4778, 0.4078], ["Sc", 0.2548, 0.7202, 0.7434], ["O", 0.1495, 0.8642, 0.7124], ["O", 0.513, 0.3531, 0.009], ["O", 0.5199, 0.1306, 0.2259], ["O", 0.9338, 0.7138, 0.4348], ["Sc", 0.2905, 0.6567, 0.4672], ["Sc", 0.8502, 0.0648, 0.8825], ["O", 0.4004, 0.0797, 0.4292], ["O", 0.491, 0.862, 0.3556], ["O", 0.8589, 0.512, 0.6288], ["O", 0.7156, 0.9778, 0.2693], ["O", 0.296, 0.9776, 0.1998], ["N", 0.0088, 0.9931, 0.9466], ["O", 0.1325, 0.4432, 0.3304], ["Sc", 0.0404, 0.8239, 0.5575], ["Sc", 0.8746, 0.3575, 0.8963], ["O", 0.0347, 0.2889, 0.0702], ["O", 0.1471, 0.6895, 0.9008], ["Sc", 0.2564, 0.3497, 0.4471], ["Sc", 0.6899, 0.8057, 0.9986], ["Sc", 0.5095, 0.725, 0.767], ["N", 0.6354, 0.8405, 0.83], ["O", 0.6658, 0.6755, 0.6386], ["O", 0.2236, 0.533, 0.7465], ["O", 0.0891, 0.3869, 0.5778], ["O", 0.8936, 0.7233, 0.1928], ["O", 0.8999, 0.9464, 0.4845], ["Hf", 0.8425, 0.2924, 0.1446], ["Sc", 0.3224, 0.3835, 0.7098], ["Sc", 0.0039, 0.3382, 0.4156], ["Sc", 0.0965, 0.1603, 0.9434], ["O", 0.1429, 0.9437, 0.451], ["N", 0.1579, 0.1908, 0.3923], ["O", 0.3286, 0.2555, 0.5837], ["Sc", 0.2478, 0.0829, 0.5256], ["N", 0.1863, 0.7018, 0.3062], ["N", 0.8206, 0.4618, 0.0722], ["O", 0.4099, 0.0391, 0.6784], ["O", 0.9836, 0.5005, 0.8559], ["N", 0.5261, 0.5048, 0.2085], ["Sc", 0.5175, 0.737, 0.2255], ["Hf", 0.5688, 0.0225, 0.3762], ["Hf", 0.464, 0.5457, 0.0258], ["Sc", 0.7887, 0.789, 0.7425], ["N", 0.6937, 0.6873, 0.349], ["O", 0.6368, 0.6564, 0.0858], ["O", 0.4663, 0.2911, 0.7735], ["O", 0.4037, 0.7308, 0.6106], ["N", 0.6526, 0.4344, 0.5088], ["O", 0.9559, 0.7292, 0.697], ["Sc", 0.4986, 0.182, 0.6193], ["Hf", 0.7413, 0.2881, 0.4314], ["N", 0.6903, 0.3338, 0.253], ["O", 0.8836, 0.4785, 0.3543], ["Hf", 0.7121, 0.5354, 0.2074], ["Sc", 0.2622, 0.9937, 0.781], ["Sc", 0.7983, 0.5879, 0.474], ["Sc", 0.2136, 0.6727, 0.0928], ["Sc", 0.164, 0.8814, 0.2738], ["Sc", 0.9946, 0.078, 0.3927], ["O", 0.451, 0.6481, 0.3838], ["O", 0.5045, 0.5689, 0.8485]]}, "structure_after_r2scan": {"lattice_angstrom": [[11.02, 0.243, -0.169], [0.243, 11.177, 0.064], [-0.169, 0.064, 11.252]], "sites_fractional": [["Sc", 0.6174, 0.2671, 0.8863], ["Hf", 0.8237, 0.8291, 0.3325], ["Sc", 0.9239, 0.6008, 0.0111], ["N", 0.0708, 0.5535, 0.1173], ["Sc", 0.0334, 0.5549, 0.6727], ["O", 0.6569, 0.9131, 0.5261], ["Hf", 0.5116, 0.3241, 0.189], ["Sc", 0.3255, 0.1348, 0.2665], ["N", 0.2774, 0.0712, 0.9381], ["O", 0.1462, 0.6708, 0.5785], ["O", 0.4046, 0.3323, 0.3374], ["Sc", 0.0185, 0.8322, 0.8362], ["O", 0.6499, 0.1169, 0.7618], ["O", 0.2131, 0.3159, 0.8566], ["O", 0.1356, 0.8373, 0.0971], ["O", 0.9782, 0.9462, 0.2522], ["Sc", 0.1648, 0.496, 0.9076], ["O", 0.3904, 0.7203, 0.1011], ["Hf", 0.9513, 0.89, 0.0767], ["Sc", 0.7787, 0.0444, 0.587], ["Hf", 0.0351, 0.6039, 0.2877], ["Sc", 0.3608, 0.2337, 0.9517], ["O", 0.7215, 0.3861, 0.807], ["N", 0.9529, 0.2116, 0.8232], ["Sc", 0.5232, 0.9934, 0.8472], ["N", 0.3656, 0.8397, 0.8486], ["N", 0.6389, 0.157, 0.494], ["Sc", 0.1727, 0.3893, 0.1497], ["Sc", 0.5586, 0.7627, 0.4981], ["O", 0.9132, 0.2189, 0.3001], ["N", 0.8992, 0.1972, 0.5247], ["O", 0.1534, 0.1069, 0.6694], ["N", 0.2936, 0.4988, 0.0427], ["O", 0.8589, 0.9531, 0.7301], ["O", 0.5261, 0.1347, 0.9687], ["Sc", 0.6949, 0.4913, 0.6711], ["O", 0.535, 0.9189, 0.0485], ["Sc", 0.0236, 0.2309, 0.6624], ["O", 0.7778, 0.9631, 0.0403], ["Sc", 0.6353, 0.0575, 0.1053], ["Sc", 0.3445, 0.9088, 0.0333], ["O", 0.3175, 0.2597, 0.1286], ["N", 0.8726, 0.768, 0.9363], ["O", 0.3467, 0.4837, 0.5233], ["N", 0.77, 0.2086, 0.0014], ["Sc", 0.4971, 0.4745, 0.4097], ["Sc", 0.2503, 0.7198, 0.7498], ["O", 0.1423, 0.8665, 0.7088], ["O", 0.5136, 0.3665, 0.0131], ["O", 0.5201, 0.1327, 0.2322], ["O", 0.941, 0.7049, 0.4321], ["Sc", 0.2925, 0.6552, 0.4769], ["Sc", 0.8411, 0.0734, 0.8765], ["O", 0.3984, 0.0695, 0.426], ["O", 0.4964, 0.8596, 0.3516], ["O", 0.8677, 0.5053, 0.6245], ["O", 0.7079, 0.9657, 0.2705], ["O", 0.2925, 0.9794, 0.2011], ["N", 0.0068, 0.9941, 0.9433], ["O", 0.1313, 0.4379, 0.326], ["Sc", 0.0369, 0.8224, 0.5563], ["Sc", 0.8769, 0.3585, 0.8969], ["O", 0.0361, 0.2883, 0.0675], ["O", 0.143, 0.6919, 0.8979], ["Sc", 0.2621, 0.3469, 0.4436], ["Sc", 0.6892, 0.8077, 0.9993], ["Sc", 0.5054, 0.7328, 0.7693], ["N", 0.6333, 0.8434, 0.8301], ["O", 0.6653, 0.6736, 0.6402], ["O", 0.2241, 0.5316, 0.7478], ["O", 0.0995, 0.3802, 0.5785], ["O", 0.8982, 0.7288, 0.192], ["O", 0.8919, 0.9387, 0.4747], ["Hf", 0.8457, 0.2897, 0.1407], ["Sc", 0.3009, 0.3706, 0.7042], ["Sc", 0.0112, 0.3275, 0.4099], ["Sc", 0.0955, 0.1579, 0.9427], ["O", 0.1395, 0.9423, 0.4508], ["N", 0.1596, 0.1908, 0.3881], ["O", 0.3352, 0.2463, 0.5776], ["Sc", 0.249, 0.0823, 0.5208], ["N", 0.1882, 0.6971, 0.3071], ["N", 0.82, 0.4623, 0.073], ["O", 0.4164, 0.0368, 0.6939], ["O", 0.9824, 0.5016, 0.8581], ["N", 0.5279, 0.5086, 0.2163], ["Sc", 0.5173, 0.7201, 0.2419], ["Hf", 0.5698, 0.0199, 0.3837], ["Hf", 0.4664, 0.5532, 0.0277], ["Sc", 0.7797, 0.7924, 0.7376], ["N", 0.6986, 0.6897, 0.3492], ["O", 0.638, 0.6628, 0.0962], ["O", 0.4569, 0.2946, 0.7759], ["O", 0.3998, 0.7351, 0.6114], ["N", 0.6637, 0.4364, 0.4978], ["O", 0.9503, 0.7271, 0.6918], ["Sc", 0.505, 0.1748, 0.6364], ["Hf", 0.7433, 0.2806, 0.4276], ["N", 0.6933, 0.327, 0.2472], ["O", 0.8841, 0.4789, 0.3445], ["Hf", 0.7177, 0.5281, 0.2117], ["Sc", 0.2619, 0.9914, 0.777], ["Sc", 0.806, 0.5837, 0.4688], ["Sc", 0.2135, 0.6704, 0.0982], ["Sc", 0.1673, 0.8797, 0.275], ["Sc", 0.9928, 0.0696, 0.391], ["O", 0.4556, 0.6472, 0.3978], ["O", 0.5041, 0.5831, 0.8583]]}, "run_times": ["r²SCAN and HSE06 on the channel's crystal in our DFT code (8 atoms): 8 s on 16 vCPUs (Intel Xeon).", "melt, quench and vibrations of the glass with PET-MAD, 6 runs (108 atoms): 2,408 to 2,634 s each on 4 vCPUs (AMD EPYC).", "r²SCAN relaxation of the glass in our DFT code, 6 runs (108 atoms): 141 to 723 s each on 16 vCPUs (AMD EPYC, Intel Xeon).", "levels of the glass in our DFT code, once with HSE06 and twice with dielectric-dependent PBE0, 6 runs (108 atoms): 315 to 1,422 s each on 16 vCPUs (AMD EPYC, Intel Xeon).", "melt and quench of the insulator on the channel with PET-MAD, 10 runs (286 atoms): 1,500 to 2,604 s each on 16 vCPUs (AMD EPYC).", "r²SCAN relaxation of the stack in our DFT code, 10 runs (382 atoms): 247 to 513 s each on 16 vCPUs (AMD EPYC, Intel Xeon)."]}